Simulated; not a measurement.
{"formula": "NiCl2·6H2O", "space_group": "C2/m", "property": "relaxed structure and formation energy", "method": {"name": "r²SCAN+U+rVV10 (U = 2.4 eV on Ni)", "program": "dft", "known_error": "On molecular and organic crystals with hydrogen in our tests, none with a Hubbard U, it put 14 formation energies 0.1 eV per atom below their measured enthalpies, and made volumes 5% too small, on average. Its competing phases and elements may have used any of our builds. Put on one zero, their energies agreed within 0.13 meV per atom in nine of ten, but about one magnetic run in fifty ended in another state."}, "notes": ["The hull is built from a list of measured and predicted phases of these elements, in the same method. Most of those were relaxed by a learned potential and then loosely by DFT, which in a few left the potential's cell as it was.", "The energies of the metals with a U, and of O₂, F₂ and Cl₂, each have a shift that is fitted to measured formation enthalpies.", "The formation energy leaves out zero-point energy, which matters with so much hydrogen.", "A label such as O1 counts that element's sites, in the structure's order.", "The formation energy is relative to Ni's fitted energy, O₂'s fitted energy, H₂ molecules and Cl₂'s fitted energy.", "Our list of phases has no other structure of this formula, so none was compared.", "Its gap is called direct or indirect in the zone of the magnetic cell, which is twice as large as the crystal's primitive cell and folds its bands.", "In our tests on oxides of divalent Mn or Ni, the gap in r²SCAN with a U was mostly too narrow, by up to 1.8 eV.", "r²SCAN+U+rVV10 can choose the wrong magnetic order, or give one to a crystal that really has none."], "values": {"formation_energy_eV_per_atom": -1.099, "energy_above_hull_meV_per_atom": 0, "band_gap_eV": 4.3, "gap_is_direct": false, "least_direct_gap_eV": 4.35, "density_g_per_cm3": 2.07, "volume_Å3_per_atom": 9.08, "magnetic_order": "antiferromagnetic", "kind_of_order_is_decided_in_this_method": true, "net_moment_μB_per_formula_unit": 0.0, "dimensions_of_bonding": 0, "is_polar": false, "nearest_neighbours_Å": {"O–H": 0.97, "Ni–O": 2.06, "H–Cl": 2.12}, "neighbours": {"Ni": "4 O at 2.06 Å and 2 Cl at 2.40 Å [NiO₄Cl₂ octahedron, angles 86 to 94°]", "O1": "2 H at 0.97 and 0.98 Å (107° apart)", "O2": "2 H at 0.98 and 0.99 Å (105° apart) and 1 Ni at 2.06 Å", "H1": "1 O at 0.97 Å, facing 2 O at 2.16 Å (O–H···O 138°)", "H2 and H3": "1 O at 0.98 Å, facing 1 Cl at 2.12 to 2.23 Å (O–H···Cl 160 to 171°)", "H4": "1 O at 0.99 Å, facing 1 O at 1.70 Å (O–H···O 174°)", "Cl": "1 H at 2.12 Å (bonded to another atom) and 1 Ni at 2.40 Å"}, "lowest_mixture_of_other_formulas": [{"formula": "NiCl2·4H2O", "space_group": "P2_1/c", "share_of_atoms": 0.714, "formation_energy_eV_per_atom": -1.097, "structure_is_from": "the Materials Project"}, {"formula": "H2O", "space_group": "R-3", "share_of_atoms": 0.286, "formation_energy_eV_per_atom": -1.085, "structure_is_from": "the Materials Project"}], "energy_above_that_mixture_meV_per_atom": -6}, "measured": ["Measured at 100 K: a = 10.291 Å, b = 7.033 Å, c = 6.563 Å and β = 122.57° (Boeré, Crystals, 2023; COD 1568589). The relaxed volume is 4.7% smaller. In the measured cell, the relaxed fractional coordinates put every atom but H within 0.06 Å of its measured place, and every H within 0.14 Å. A measured place of H is often rough, above all where it was found with X-rays, which hardly see H and put it too near the atom that it is bonded to.", "Measured: density 1.929 g/cm³ (nickelbischofite, measured specific gravity).", "Measured: density 1.932 g/cm³ (nickelbischofite, X-ray).", "Measured: density 1.91 g/cm³ (pycnometry).", "Measured: formation enthalpy -1.044 eV/atom (298 K).", "Measured: formation enthalpy -502.67 kcal/mol for NiCl2(H2O)6 (298.15 K).", "Measured: volume 9.38 Å³/atom (4 K, diffraction).", "Measured: volume 9.53 Å³/atom (100 K, diffraction).", "Measured: volume 9.55 Å³/atom (diffraction)."], "structure": {"cell": {"a": 10.215, "b": 6.965, "c": 6.415, "beta": 123.3}, "sites": [["Ni", "2a", 0, 0, 0], ["O", "4i", 0.2881, 0, 0.7079], ["O", "8j", 0.0353, 0.2012, 0.2612], ["H", "4i", 0.185, 0, 0.5531], ["H", "4i", 0.2716, 0, 0.8448], ["H", "8j", 0.0574, 0.2656, 0.7648], ["H", "8j", 0.1066, 0.3063, 0.2813], ["Cl", "4i", 0.277, 0, 0.1794]], "relaxed_in": "r²SCAN+U+rVV10 (U = 2.4 eV on Ni)", "before_relaxation": {"source": "a measured one from the Crystallography Open Database", "space_group": "C2/m", "cell": {"a": 10.291, "b": 7.033, "c": 6.563, "beta": 122.57}, "sites": [["Ni", "2a", 0, 0, 0], ["O", "4i", 0.2817, 0, 0.6991], ["O", "8j", 0.032, 0.202, 0.252], ["H", "4i", 0.19, 0, 0.552], ["H", "4i", 0.258, 0, 0.822], ["H", "8j", 0.0573, 0.265, 0.7723], ["H", "8j", 0.1067, 0.3, 0.2837], ["Cl", "4i", 0.2724, 0, 0.1699]]}}, "notes_on_the_results": {"notes": ["DFT reaches this structure both by itself and after a learned potential has taken the relaxation's first steps. No distortion of lower symmetry was looked for, except any that an order of spins or orbitals brings, so the crystal may be unstable against one.", "The strongest bonds, judged by their lengths, form separate NiO₄H₈Cl₂ and H₂O groups, and the shortest contact between those is O–H at 1.70 Å. Between atoms other than H it is O–O at 2.69 Å.", "The relaxed crystal is itself among the listed phases, one from the Materials Project, and the Materials Project or the COD lists a sample in its space group.", "Occupations of the d shells' natural orbitals, out of 1 for each spin, with U = 2.4 eV on Ni: Ni, majority 1.00 × 5 and minority 1.00 × 3, 0.15, 0.13."]}, "run_times": {"relaxation_and_ground_state": ["The learned potential PET-OMat, first guess at the structure, which DFT may not use (21 atoms): 13 s on 4 vCPUs (AMD EPYC).", "r²SCAN+U+rVV10 single point, 11 runs (spin-polarised): from 5 s (21 atoms, 48 k-points) to 9 s (42 atoms, 30 k-points, light settings) on 16 vCPUs (AMD EPYC), summing to 69 s.", "r²SCAN+U+rVV10 single point (21 atoms, 48 k-points, light settings): 8 s on 4 vCPUs (AMD EPYC).", "r²SCAN+U+rVV10 relaxation, 4 runs (spin-polarised): from 14 s (21 atoms, 36 k-points, 7 steps) to 26 s (42 atoms, 108 k-points, 2 steps) on 16 vCPUs (AMD EPYC), summing to 75 s.", "r²SCAN+U+rVV10 single point with band energies, 2 runs (42 atoms, 108 k-points, spin-polarised): 26 s (bands at 36 k-points) and 28 s (bands at 73 k-points) on 16 vCPUs (AMD EPYC).", "Together these used 54 vCPU-minutes."]}}